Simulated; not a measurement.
{"fragment": "AlH(dmap)", "formula": "AlC5H13NO", "abbreviations": {"dmap": "1-dimethylamino-2-propoxide, C5H12NO"}, "face": "Cu(111)", "about": "Part of a network of reactions for the thermal atomic layer deposition of Cu on itself. The slab was cut from the crystal at rev-vdW-DF2's lattice (a = 3.608 Å), and is 6.2 Å thick, with its lowest 50% of atoms held. In rev-vdW-DF2's tests of this slab with Cl, CO and an adatom, a finer k-mesh than the energies' moved an energy of adsorption by up to 0.02 eV (1.4%), a wider cell (where the site was the same) by 0.03 eV (2.2%), and more held layers by 0.04 eV (3.0%), where the percentages are of those energies' mean size.", "method": "Plane-wave PAW DFT. rev-vdW-DF2 made the structures and vibrations, from starts that learned potentials proposed, and r²SCAN+rVV10, optB88-vdW and RPBE are single points on those structures. optB88-vdW is close kin to rev-vdW-DF2, so their agreement shows little, and RPBE has no dispersion, so it binds large fragments too weakly. A star marks what is adsorbed. Each fragment is alone in its cell on a clean face, where a film that grows is crowded and rough. Energies are electronic, with no zero-point energy unless they say so. The slab is Cu64, with its lowest 32 atoms held, in a cell of 0.90 nm² by 25 Å, with a dipole correction. Its k-mesh is 2×2 shifted for structures and 4×4 shifted for energies, which are extrapolated from a Gaussian smearing of 0.2 eV. Each energy had a search for lower electronic states. rev-vdW-DF2's also tested for a magnet, and the other methods have spin only where it found one. Free molecules and solids were relaxed in rev-vdW-DF2 too, in cells and meshes of their own, and each method has one cutoff for them and the slab. Atoms count as bonded within 1.22 times the sum of their covalent radii plus 0.1 Å, and hollows of different stacking aren't told apart. Wavenumbers are with the slab held still, so by the reduced mass the stretch of a bond to one of its atoms is too low, by up to about half where that atom is much the lighter.", "search": "The learned potential PET-MAD relaxed 112 starts, which were made by docking it at random sites. It then tried 96 changes to the lowest. Another learned potential relaxed 144 more starts. DFT relaxed 5 of the proposed structures.", "known_errors": ["Against 9 binding energies of H, O and small molecules on Ru, Rh and Ir, derived from measurements, the mean absolute error was 0.33 eV (29% of the mean size) in rev-vdW-DF2, 0.49 (43%) in r²SCAN+rVV10, 0.33 (29%) in optB88-vdW and 0.29 (25%) in RPBE. In rev-vdW-DF2, all of them were too strong. RPBE's error is mostly that of NH₃ and two alkanes, which it binds too weakly or not at all. In rev-vdW-DF2, 7 differences between them of over 0.2 eV (0.61 on average) were 25% off, and 100% had the right sign. So rev-vdW-DF2 missed our pass mark (0.2 eV and 25%, with differences under 50% off and 85% right in sign). Trends between faces are barely tested. No measured case had a halogen, a precursor or a large ligand, or was on Mo or a compound.", "In all 26 whole reactions that were checked against tabulated enthalpies (of metal halides, carbonyls and RuO₄), all four methods put the way from the gaseous precursor to the film too far uphill, by a mean 1.6 to 1.9 eV a molecule (47% to 57% of the mean size). Their spread doesn't show this error, and how it's shared among the steps is unknown.", "A random 75 early fragments were searched again, about three times as hard and from another seed. In rev-vdW-DF2 that found a state over 0.1 eV lower (3% of a mean formation energy) in 6 of them, by at most 0.8 eV. The larger ones among them had had about 50 to 65 starts on PET-MAD, where later ones have 112."], "first_starts_that_became_something_else_on_PET-MAD": {"Al(dmap)* + H*": 36}, "formation_energy_eV": {"reaction": "Al(solid) + 5 CH4(g) + H2O(g) + NH3(g) → AlH(dmap)* + 6 H2(g)", "rev-vdW-DF2": 2.06, "r²SCAN+rVV10": 2.26, "optB88-vdW": 1.79, "RPBE": 4.37, "range": "2.58 eV, 98% of their mean size (0.47 eV without RPBE)", "signs": "agree"}, "in_rev-vdW-DF2": {"bonded": "Al to 3 Cu; H to 1 Cu", "bonds_to_the_slab_Å": {"Al1–Cu(s)": [2.45, 2.48, 2.54], "H21–Cu(s)": [1.64]}, "own_bonds_Å": {"C2–C6": 1.52, "Al1–O8": 1.75, "C6–O8": 1.41, "C6–C9": 1.53, "Al1–N12": 2.09, "C9–N12": 1.49, "N12–C13": 1.49, "N12–C17": 1.48, "Al1–H21": 1.8}, "bader_charge_e": 0.63, "bader_charges_e": {"Al1": 2.04, "C2": 0.03, "C6": 0.56, "O8": -1.32, "C9": 0.27, "N12": -1.12, "C13": 0.27, "C17": 0.28}, "work_function_eV": {"clean": 5.02, "with_it": 3.38}, "d_band_centre_of_the_bonded_atoms_when_clean_eV": -2.44, "largest_move_of_a_slab_atom_Å": 0.12, "wavenumbers_cm-1": "36 42 47 66 89 113 149 155 231 239 249 259 280 300 342 393 429 434 476 486 543 694 815 853 911 933 977 987 1001 1065 1081 1085 1117 1164 1168 1224 1254 1293 1317 1335 1345 1352 1388 1411 1424 1427 1428 1441 1445 1448 1451 2837 2909 2913 2920 2938 2972 2977 2999 3006 3026 3029 3033", "structure_Å": "Al1 0.00 0.00 2.01; C2 1.79 -0.07 5.50; H3 2.03 -1.10 5.21; H4 1.46 -0.06 6.56; H5 2.70 0.54 5.41; C6 0.71 0.49 4.59; H7 0.49 1.54 4.90; O8 1.14 0.49 3.25; C9 -0.58 -0.34 4.68; H10 -1.13 -0.16 5.62; H11 -0.31 -1.41 4.62; N12 -1.45 -0.04 3.51; C13 -2.08 1.30 3.64; H14 -2.69 1.34 4.56; H15 -1.31 2.07 3.67; H16 -2.72 1.48 2.76; C17 -2.51 -1.07 3.38; H18 -3.15 -1.07 4.28; H19 -3.13 -0.85 2.50; H20 -2.05 -2.06 3.25; H21 0.05 -1.78 1.73; Cu(s) 1.31 0.75 -0.04; Cu(s) 0.04 -1.55 0.12; Cu(s) -1.24 0.75 0.00"}, "run_times": ["a search for a fragment's poses with the learned potential PET-MAD (85 atoms): 858 s on 16 vCPUs (AMD EPYC).", "relaxations with a learned potential, and not DFT (85 atoms): 30 s on one shared H100.", "rev-vdW-DF2 relaxation of a slab, 6 runs (64 to 85 atoms): 33 to 684 s each on 16 vCPUs (AMD EPYC, Intel Xeon).", "rev-vdW-DF2 single point on a slab, with a search for lower electronic states, 3 runs (64 to 85 atoms): 22 to 520 s each on 16 vCPUs (AMD EPYC).", "r²SCAN+rVV10 single point on a slab, with a search for lower electronic states, 2 runs (64 to 85 atoms): 200 to 210 s each on 16 vCPUs (AMD EPYC).", "optB88-vdW single point on a slab, with a search for lower electronic states, 2 runs (64 to 85 atoms): 73 to 94 s each on 16 vCPUs (AMD EPYC, Intel Xeon).", "RPBE single point on a slab, with a search for lower electronic states, 2 runs (64 to 85 atoms): 50 to 71 s each on 16 vCPUs (AMD EPYC).", "rev-vdW-DF2 force constants of an adsorbate by finite differences in the DFT code, 4 runs (85 atoms): 468 to 1,309 s each on 16 vCPUs (AMD EPYC, Intel Xeon)."]}